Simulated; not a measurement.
{"formula": "HgCd2Te3", "space_group": "Cc", "property": "spin–orbit splittings at the band edges", "method": {"name": "r²SCAN with spin–orbit coupling", "program": "dft", "known_error": "In our tests on 11 semiconductors with no atom heavier than tellurium, r²SCAN's split-off energies were typically 5% under the measured ones (in Carrier and Wei, arXiv:cond-mat/0403409), while its gaps are usually too narrow, and its spin splittings have had only one test against measurement (Sakano et al., arXiv:1205.3005)."}, "notes": ["The bands, and so the gap, were made self-consistent with spin–orbit coupling, with no atom moved.", "The remaining notes are on the crystal's structure and ground state.", "The ground state's two gaps alone don't show whether spin–orbit coupling has inverted the bands.", "Without spin–orbit coupling, a narrow gap in r²SCAN+rVV10 of a compound of Sb, Te, Hg or Tl can be too wide as well as too narrow.", "With spin–orbit coupling a gap in r²SCAN+rVV10 is usually too narrow, unless the bands are inverted, so it needn't be nearer the real one than the gap without."], "caution": "Some of these results are doubtful; see the notes after them.", "values": {"r²SCAN_gap_without_the_coupling_eV": 0.64, "r²SCAN_gap_with_the_coupling_eV": 0.38, "valence_top_at": "Γ", "conduction_bottom_at": "Γ", "valence_spin_splitting_meV": 0, "conduction_spin_splitting_meV": 0, "conduction_spin_splitting_coefficient_α_eV_Å": 0.08}, "structure": {"cell": {"a": 7.985, "b": 13.828, "c": 7.989, "beta": 109.52}, "sites": [["Hg", "4a", 0, 0.0832, 0], ["Cd", "4a", -0.0007, 0.4168, 0.0005], ["Cd", "4a", 0.0006, 0.25, 0.5005], ["Te", "4a", 0.3744, 0.4164, 0.1247], ["Te", "4a", 0.3751, 0.2497, 0.6261], ["Te", "4a", 0.3759, 0.0835, 0.126]], "relaxed_in": "r²SCAN+rVV10", "starting_structure": "a calculated one from the Alexandria database"}, "ground_state": {"method": "r²SCAN+rVV10", "program": "dft", "energy_above_hull_meV_per_atom": 4, "magnetic_order": "none"}, "notes_on_the_results": {"notes": ["In so narrow a gap the coupling may have inverted the bands, which this calculation doesn't check.", "r²SCAN's gap with the coupling, 0.38 eV, is well under HSE06's with spin–orbit coupling, 0.71, which can make the spin splittings many times too large.", "Without the coupling, the valence edge at Γ has three levels within 3.0 meV. With it, the second pair of levels there lies 2.2 meV lower than the first, and the third 805 meV lower. The closest fit to one threefold level has a split-off energy of 803 meV. That doesn't count as a value, since without the coupling another level lies 824 meV lower, and the coupling here may be strong enough to mingle the two.", "Without the coupling, the conduction edge isn't a threefold level that lies clear of the other bands, so it gets no split-off energy.", "Spins at the valence edge: the band's two branches lie within 1 meV of each other. At Γ the level is fourfold, or nearly, so no one linear coefficient describes it. In the directions that were tried, a step of 0.004 Å⁻¹ parts the two levels nearest the gap as an α of up to 0.08 eV Å would, which doesn't count.", "Spins at the conduction edge: the band's two branches lie within 1 meV of each other. Near Γ they part by 2αk, with a linear coefficient α of 0.08 eV Å roughly along [3 0 1], under 0.05 along [0 1 0], and next to nothing at right angles to both. The spins mix Rashba's pattern with Dresselhaus's. Their component along any one axis makes up at most 85% of their squared length, with each direction of k weighted by its splitting squared. Rashba's pattern makes up 38% of the spins' squared length, with the same weights."]}, "run_times": {"this_property": ["r²SCAN single point, 2 runs (12 atoms): 17 s (3×3×3 k-mesh) and 41 s (96 k-points) on 4 vCPUs (AMD EPYC).", "r²SCAN single point with band energies (12 atoms, 63 k-points, bands at 84 k-points): 27 s on 16 vCPUs (AMD EPYC).", "r²SCAN single point with band energies (12 atoms, 63 k-points, bands at 5 k-points): 38 s on 4 vCPUs (AMD EPYC).", "r²SCAN+SOC single point with band energies (12 atoms, 32 k-points, with a search for the band edges over many further k-points): 2.1 min on 16 vCPUs (AMD EPYC).", "Together these used 47 vCPU-minutes."]}}